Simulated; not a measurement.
{"formula": "C16H28N10NiO10", "space_group": "P-1", "property": "band gap", "method": {"name": "HSE06, without phonons or spin–orbit coupling", "program": "dft", "known_error": "In our tests on 44 magnetic insulators of 3d metals, HSE06 missed the measured gap, mostly an edge of absorption, by 0.7 eV on average, and was usually too wide."}, "notes": ["Excitations within a partly filled d shell can absorb light far below this gap.", "Coordinates of k are in the reciprocal axes of the conventional cell.", "The remaining notes are on the crystal's structure and ground state.", "r²SCAN+rVV10 can choose the wrong magnetic order, or give one to a crystal that really has none."], "caution": "The crystal's structure or ground state is in some doubt; see the notes after the results.", "structure": {"cell": {"a": 7.468, "b": 8.96, "c": 8.992, "alpha": 95.76, "beta": 106.85, "gamma": 95.74}, "sites": [["Ni", "1a", 0, 0, 0], ["C", "2i", 0.0701, 0.857, 0.3057], ["C", "2i", 0.139, 0.79, 0.5792], ["C", "2i", 0.2474, 0.0718, 0.3466], ["C", "2i", 0.2546, 0.6631, 0.5957], ["C", "2i", 0.2753, 0.0215, 0.489], ["C", "2i", 0.4, 0.6362, 0.7206], ["C", "2i", 0.4361, 0.3119, 0.8611], ["C", "2i", 0.4513, 0.6027, 0.2293], ["O", "2i", 0.014, 0.5447, 0.8226], ["O", "2i", 0.1148, 0.2241, 0.0615], ["O", "2i", 0.2425, 0.9566, 0.9452], ["O", "2i", 0.3101, 0.3746, 0.8994], ["O", "2i", 0.4784, 0.1837, 0.8914], ["N", "2i", 0.1188, 0.9684, 0.2327], ["N", "2i", 0.1619, 0.885, 0.4611], ["N", "2i", 0.2108, 0.5387, 0.4859], ["N", "2i", 0.3192, 0.4372, 0.536], ["N", "2i", 0.4351, 0.4962, 0.678], ["H", "2i", 0.0298, 0.243, 0.7478], ["H", "2i", -0.0101, 0.7435, 0.5464], ["H", "2i", 0.0467, 0.3019, 0.0991], ["H", "2i", 0.0539, 0.4875, 0.2893], ["H", "2i", 0.1843, 0.274, 0.9983], ["H", "2i", 0.1326, 0.5031, 0.8454], ["H", "2i", 0.1728, 0.862, 0.6915], ["H", "2i", 0.306, 0.1763, 0.3191], ["H", "2i", 0.3264, 0.9017, 0.0187], ["H", "2i", 0.3228, 0.0461, 0.9337], ["H", "2i", 0.3244, 0.5365, 0.147], ["H", "2i", 0.3631, 0.0678, 0.6058], ["H", "2i", 0.4088, 0.682, 0.3083], ["H", "2i", 0.475, 0.702, 0.8325]], "relaxed_in": "r²SCAN+rVV10", "starting_structure": "a measured one from the Crystallography Open Database"}, "values": {"band_gap_eV": 4.97, "gap_type": "direct", "valence_top_at": "zone-boundary point k = (0.5, 0, 0)", "conduction_bottom_at": "zone-boundary point k = (0.5, 0, 0)", "least_direct_gap_eV": 4.97}, "ground_state": {"method": "r²SCAN+rVV10", "program": "dft", "energy_above_hull_meV_per_atom": 188, "band_gap_eV": 3.56, "magnetic_order": "ferromagnetic", "kind_of_order_is_decided_in_this_method": false}, "notes_on_the_results": {"notes": ["Both edges belong to the minority spin.", "The valence bands are as high at the zone-boundary point k = (0.5, −0.5, 0), to within 0.01 eV.", "The conduction bands are as low at the zone-boundary point k = (0.5, 0, −0.5), to within 0.01 eV.", "The remaining notes are on the crystal's structure and ground state.", "Its volume ends 6% smaller than in the measured structure from which it began. The calculation leaves out thermal and zero-point expansion.", "The magnetic order is undecided, since the lowest states are too close to rank with confidence. The spins lie 7.5 Å or more apart and hardly couple, so they would be paramagnetic at all but the lowest temperatures."]}, "run_times": {"this_property": ["HSE06 single point with band energies (65 atoms, 12 k-points, bands at 7 k-points, spin-polarised): 56 s on 16 vCPUs (AMD EPYC)."]}}